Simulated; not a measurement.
{"formula": "KLiFeBr4", "space_group": "I-4", "property": "effective masses", "method": {"name": "r²SCAN+U+rVV10 without spin–orbit coupling or phonons, as the bare bands' conductivity masses, averaged over each edge's carriers at 300 K", "program": "The DFT code and BoltzTraP2 26.3.1"}, "notes": ["A carrier's mass is the harmonic mean over directions.", "The distance to the next band is the least at one k-point, among the states within 0.1 eV of the edge.", "The masses are averaged over magnetic domains.", "The moments are held in their order, which a real crystal may have lost at 300 K. Another order, even of nearly the same energy, can halve or double a heavy mass.", "Values are capped at 50 mₑ. A heavier mass is only rough, and the interpolation's noise can make it far too light.", "These masses can depend strongly on the U, and with the same U two codes differed by a quarter in one of our tests. Real carriers in such a crystal may hop as small polarons, which are left out.", "The remaining notes are on the crystal's structure and ground state.", "In our tests on five chlorides and bromides, the gap in r²SCAN with a U was up to 1.5 eV too narrow.", "r²SCAN+U+rVV10 can choose the wrong magnetic order, or give one to a crystal that really has none."], "caution": "Some of these results are doubtful; see the notes after them.", "structure": {"cell": {"a": 7.205, "c": 8.589}, "sites": [["K", "2a", 0, 0, 0], ["Li", "2b", 0, 0, 0.5], ["Fe", "2c", 0, 0.5, 0.25], ["Br", "8g", 0.1839, 0.2377, 0.3564]], "relaxed_in": "r²SCAN+U+rVV10 (U = 2.5 eV on Fe)", "starting_structure": "a calculated one from the Alexandria database"}, "values": {"electron_mass_mₑ": "over 50", "electron_masses_by_direction_mₑ": {"in the ab plane": "over 50", "along c": "over 50"}, "electron_density_of_states_mass_mₑ": 22, "effective_density_of_conduction_states_at_300_K_per_cm3": 2.7e+21, "distance_to_the_next_conduction_band_of_its_spin_eV": 0.3, "hole_mass_mₑ": "over 50", "hole_masses_by_direction_mₑ": {"in the ab plane": "over 50", "along c": "over 50"}, "hole_density_of_states_mass_mₑ": 17, "effective_density_of_valence_states_at_300_K_per_cm3": 1.7e+21, "distance_to_the_next_valence_band_of_its_spin_eV": 0.29}, "ground_state": {"method": "r²SCAN+U+rVV10", "program": "dft", "energy_above_hull_meV_per_atom": 97, "magnetic_order": "antiferromagnetic", "kind_of_order_is_decided_in_this_method": false}, "notes_on_the_results": {"notes": ["Electrons: 230 mₑ in the ab plane and 190 along c, with a harmonic mean of 210. Their density-of-states mass, with all bands and valleys, is 22.4 mₑ. At the edge's own wavevector, the next band of its spin lies 0.32 eV higher. Among the states within 0.1 eV of the edge, that vertical distance falls to about 0.30 eV.", "Holes: 61 mₑ in the ab plane and 60 along c, with a harmonic mean of 61. Their density-of-states mass, with all bands and valleys, is 16.6 mₑ. At the edge's own wavevector, the next band of its spin lies 0.30 eV lower. Among the states within 0.1 eV of the edge, that vertical distance falls to about 0.29 eV.", "The magnetic cell is twice as large as the crystal's primitive cell. That folds the bands, so the next band can be the same one, brought from another wavevector.", "The remaining notes are on the crystal's structure and ground state.", "The magnetic order is undecided, since the lowest states are too close to rank with confidence.", "The gap depends on the order: in r²SCAN+U+rVV10 and on the same k-points, another state, with a net moment of 4.0 μB per formula unit, has a gap that is 0.09 eV narrower."], "on_the_method": {"known_error": "We have no test on magnets or on bands as narrow as its electrons' and holes', whose masses depend strongly on the functional and the U, and whose real carriers often hop as small polarons."}}, "run_times": {"this_property": ["r²SCAN+U+rVV10 single point with band energies, 4 runs (14 atoms, 96 k-points, spin-polarised): from 32 s (bands at 40 k-points) to 2.0 min (bands at 320 k-points) on 16 vCPUs (Intel Xeon), summing to 5.0 min.", "BoltzTraP2, band interpolation and Boltzmann transport (14 atoms, 10 bands, 42 irreducible k-points): 3 s on 4 vCPUs (AMD EPYC).", "Together these used 81 vCPU-minutes."]}}